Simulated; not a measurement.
{"subject": "Segregation of Ag in place of Ru to the Σ3 (111)[1-10] symmetric tilt boundary of RuAl (CsCl type)", "series": ["Guests in place of Ru at the Σ3 (111)[1-10] symmetric tilt boundary of RuAl (CsCl type), in which the guest changes", "Ag in place of Ru at the grain boundaries of RuAl (CsCl type), in which the boundary changes"], "method": "Plane-wave PAW r²SCAN, at a cutoff of 450 eV, with no spin–orbit coupling, zero-point energy or entropy. The periodic cell has 112 sites and one guest for every 0.62 nm² of the boundary, 8.4 Å from its images. Its size is fixed, and its second boundary, whose atoms are held, is 12.5 Å away. The learned potential PET-MAD proposed forms at the boundary from 24 starts. r²SCAN relaxed 2 of those forms, mostly the likeliest to be lowest. The perfect crystal, in a cell of 128 sites, was searched likewise. Throughout, the perfect crystal included, the guest replaces one Ru atom. It may prefer another sort of site, which isn't compared here. A guest beside a vacancy wasn't tried, and a large one may lie lower there. Relaxations ran to 0.015 eV/Å, looser than the program's default, on 6 k-points with a Gaussian smearing of 0.25 eV. Each energy is a single point on 39 k-points, at a smearing of 0.15 eV, with a search for lower electronic states, extrapolated to no smearing. In those the program solves a few k-points and interpolates to the rest, which isn't its default, and the search's trials take a coarser mesh. The other cells' meshes are about as dense. The other methods are such single points on r²SCAN's lowest structures, scaled to their own volume of RuAl: PBEsol (360 eV, lengths × 0.9975) and RPBE (360 eV, lengths × 1.0131). Neighbours are an element's atoms up to 1.25 times as far as its nearest. A segregation energy is a form's energy less that of the guest's lowest form in the perfect crystal, so a negative one means that the boundary binds it. Whether the guest would dissolve or precipitate isn't tested.", "known_errors": "In our tests on 6 cases in conducting compounds, twice the area moved the lowest segregation energy by 0.03 eV on average (3% of the mean size, and at most 0.05 eV), and the change in the work of separation by 0.02 eV on average (2% of the mean size, and at most 0.03 eV). Harder searches on other potentials found a form over 0.05 eV lower, in the bulk or at the boundary, in 1 of 20 random cases, and on the faces in 1 of 20. The wider cells were of NiAl, RuAl and TiN, the searches were in those, ZrN and TaN, and neither had a silicide or an antisite.", "lab_check": "Too few measurements could be compared to pass or fail our segregation energies in conducting compounds. Against the only one, a loosely measured free energy in NiAl, r²SCAN bound the guest too strongly, by 438% of the measured size.", "clean_boundary": {"method": "r²SCAN", "crystal": "CsCl type", "sigma": 3, "disorientation_deg": 60.0, "energy_J_m2": 1.557, "excess_volume_A": 0.43, "work_of_separation_J_m2": 4.41, "roomiest_hole_radius_A": 2.08, "roomiest_hole_radius_in_the_bulk_A": 1.67, "repeat_in_coincidence_cells": 1, "found_by": "A search of 1,140 trials on interatomic potentials, ranked by the learned PET-MAD, varied the grains' slide, the boundary's number of atoms and its repeat, at the crystal's composition. r²SCAN relaxed the lowest candidates, and this is the lowest of those that ended soundly, or the simplest that ties with it."}, "in_the_perfect_crystal": [{"form": "in place of Ru", "r²SCAN": {"site_without_the_guest": {"neighbours": "8 Al at a mean 2.58 Å and 6 Ru at a mean 2.98 Å", "Voronoi_volume_A3": 13.3}, "guest_to_neighbours_A": {"Al": [2.69, 2.69, 2.69, 2.69, 2.69, 2.69, 2.69, 2.69], "Ru": [2.94, 2.94, 2.94, 2.94, 2.94, 2.94]}, "guest_Voronoi_volume_A3": 14.4, "largest_move_of_the_host_A": 0.11, "guest_Bader_charge_e": -1.0}}], "at_the_boundary": [{"form": "in place of Ru, 2.6 Å from the plane", "such_places_per_nm2": 12.98, "r²SCAN": {"site_without_the_guest": {"neighbours": "8 Al at a mean 2.62 Å and 6 Ru at a mean 2.96 Å", "Voronoi_volume_A3": 13.5}, "guest_to_neighbours_A": {"Al": [2.66, 2.66, 2.66, 2.71, 2.71, 2.71, 2.71, 2.84], "Ru": [2.91, 2.91, 2.91, 2.91, 2.91, 2.92]}, "guest_Voronoi_volume_A3": 14.4, "largest_move_of_the_host_A": 0.15, "guest_Bader_charge_e": -0.85, "segregation_energy_eV": 0.3}}, {"form": "in place of Ru, 1.2 Å from the plane", "such_places_per_nm2": 12.98, "r²SCAN": {"site_without_the_guest": {"neighbours": "4 Ru at a mean 2.70 Å and 7 Al at a mean 2.63 Å", "Voronoi_volume_A3": 13.6}, "guest_to_neighbours_A": {"Al": [2.56, 2.62, 2.62, 2.62, 2.72, 2.72, 2.72], "Ru": [2.57, 2.84, 2.84, 2.84]}, "guest_Voronoi_volume_A3": 14.4, "largest_move_of_the_host_A": 0.19, "guest_Bader_charge_e": -1.26, "segregation_energy_eV": 0.75}}], "lowest_form": {"segregation_energy_eV": {"r²SCAN": 0.3, "PBEsol": 0.24, "RPBE": 0.24}, "agreement": "The methods agree on the sign. In r²SCAN, PBEsol and RPBE the guest prefers the bulk. They span 0.06 eV, or 20% of the largest."}, "cohesion": {"method": "The cell is parted at a weak cut, though not the weakest, by 13 Å of vacuum, with a dipole correction, and relaxed. The change in the work of separation is the guest's energy on the faces less that in its lowest form at the boundary (Rice and Wang's measure), so a positive one strengthens it and a negative one embrittles it. This is ideal brittle parting, with no plasticity, and it matters only as far as the guest gathers there. r²SCAN relaxed 3 of the potential's forms on the faces.", "lab_check": "Too few measurements could be compared to pass or fail our changes to cohesion in conducting compounds. r²SCAN had the right sign for 0 of 2 guests that mechanical tests find to strengthen NiAl's boundaries, or for 2 of 2 with the guest left where the cut finds it. No other compound was checked.", "doubts": ["Some of these results are doubtful; see the notes after them."], "with_the_guest_in_its_lowest_form_on_or_just_under_either_face": {"form": "in place of Ru, 0.3 Å beyond the outermost plane of a face that ends in Ru", "r²SCAN": {"site_without_the_guest": {"neighbours": "4 Al at a mean 2.52 Å and 3 Ru at a mean 2.81 Å"}, "guest_to_neighbours_A": {"Al": [2.64, 2.64, 2.64, 2.71], "Ru": [3.0, 3.0, 3.01]}, "largest_move_of_the_host_A": 0.1, "guest_Bader_charge_e": -0.54, "change_in_work_function_eV": -0.04, "segregation_energy_eV": -1.77}, "change_in_work_of_separation_eV_per_guest": {"r²SCAN": -2.07, "PBEsol": -2.35, "RPBE": -2.24}, "at_this_coverage": {"r²SCAN": {"J_m2": -0.54, "percent_of_the_clean_work": -12.2}}, "agreement": "The methods agree on the sign. In r²SCAN, PBEsol and RPBE it lowers the work of this parting, which may not be the easiest. They span 0.28 eV, or 12% of the largest."}, "with_the_guest_left_where_that_cut_finds_it": "That cut misses the guest, which stays 2.5 Å under a face.", "notes_on_the_results": {"doubts": ["In r²SCAN, PBEsol and RPBE, on the faces, the cell without the guest is magnetic, and the guest can change its moments.", "So its faces are metastable, and the value of a guest that disturbs them is unsure by up to about 0.8 eV."]}}, "structure": {"about": "The lowest form at the boundary, relaxed in r²SCAN, in Å, from the guest outwards. The boundary is normal to z.", "cell": [[8.437, 0.0, 0.0], [4.219, 7.307, 0.0], [0.0, 0.0, 24.968]], "atoms": "Ag 0.00 0.00 0.00; Al 0.00 2.49 0.92; Al -2.16 -1.25 0.92; Al 2.16 -1.25 0.92; Al 0.00 0.00 -2.71; Al 0.00 -2.54 -0.95; Al 2.20 1.27 -0.95; Al -2.20 1.27 -0.95; Al 0.00 0.00 2.84; Ru -2.07 1.19 1.66; Ru 0.00 -2.39 1.66; Ru 2.07 1.20 1.66; Ru 2.08 -1.20 -1.65; Ru -2.08 -1.20 -1.65; Ru 0.00 2.40 -1.65; Ru 0.00 -2.44 -3.44; Ru 2.11 1.22 -3.44; Ru -2.11 1.22 -3.44; Ru 2.11 3.65 0.15; Ru 4.22 0.00 0.15; Ru 2.12 1.23 3.99; Ru -2.12 1.23 3.99; Ru 0.00 -2.45 3.99; Al -4.22 -0.02 -2.56; Al -2.13 -3.64 -2.56; Al 4.22 2.44 0.86; Al 0.00 2.44 -4.31; Al 2.11 -1.22 -4.31; Al -2.11 -1.22 -4.31; Al -4.22 -2.43 -0.91; Al 4.22 0.02 2.78; Al 2.13 3.65 2.77; Ru -4.22 -2.44 1.71; Ru 4.22 2.44 -1.74; Ru 0.00 0.00 -5.22; Al 2.09 -1.21 4.78; Al -2.10 -1.21 4.78; Al 0.00 2.42 4.78; Ru 0.00 0.00 5.46; Ru -4.22 -2.44 -3.42; Ru -4.22 -2.43 4.03; Al 2.11 1.22 -5.93; Al -2.11 1.22 -5.93; Al 0.00 -2.44 -5.93; Al 4.22 2.43 -4.34; Ru -4.22 -0.01 -5.19; Ru -2.11 -3.65 -5.19; Al 4.22 2.44 4.78; Ru -2.12 -3.64 5.42; Ru -4.22 -0.01 5.42; Al 2.11 1.22 6.57; Al 0.00 -2.43 6.57; Al -2.11 1.22 6.57; Ru 6.33 3.65 0.15; Ru 0.00 2.44 -7.07; Ru 2.11 -1.22 -7.07; Ru -2.11 -1.22 -7.07; Al -4.22 -2.44 -5.92; Ru 2.11 -1.22 7.31; Ru -2.11 -1.22 7.31; Ru 0.00 2.44 7.31; Al 0.00 0.00 -7.72; Al -6.31 -3.64 -2.56; Al 6.31 3.65 2.77; Al 0.00 0.00 8.18; Al -4.22 -2.43 6.59; Ru 4.22 2.43 -7.07; Ru 4.22 2.44 7.30; Al 4.22 0.00 -7.72; Al 2.11 3.65 -7.72; Ru 2.11 1.22 -8.52; Ru 0.00 -2.44 -8.52; Ru -2.11 1.22 -8.52; Ru -6.32 -3.65 -5.19; Ru -6.32 -3.64 5.42; Al 2.11 -3.65 8.18; Al -2.11 -3.65 8.18; Al 4.22 0.00 8.18; Ru 2.11 1.22 9.06; Ru 0.00 -2.44 9.06; Ru -2.11 1.22 9.06; Ru -4.22 -2.44 -8.52; Al 2.11 -1.22 -9.68; Al 0.00 2.44 -9.68; Al -2.11 -1.22 -9.68; Al 0.00 2.43 9.94; Al 2.11 -1.22 9.94; Al -2.11 -1.22 9.94; Ru -4.22 -2.44 9.06; Al 6.33 3.65 -7.72; Ru 0.00 0.00 10.81; Al 4.22 2.44 -9.68; Al 4.22 2.44 9.93; Ru 2.11 1.22 -10.84; Ru 0.00 -2.44 -10.84; Ru -2.11 1.22 -10.84; Ru 2.11 3.65 10.81; Ru 4.22 0.00 10.81; Al 0.00 0.00 -11.64; Al 2.11 1.22 11.54; Al -2.11 1.22 11.54; Al 0.00 -2.44 11.54; Ru -4.22 -2.44 -10.84; Al 4.22 0.00 -11.64; Al 2.11 3.65 -11.64; Ru 0.00 2.44 -12.29; Ru 2.11 -1.22 -12.29; Ru -2.11 -1.22 -12.29; Al -4.22 -2.44 11.55; Ru 6.33 3.65 10.81; Ru 4.22 2.44 -12.29; Al 6.33 3.65 -11.64"}, "run_times": ["relaxations with the learned potential PET-MAD, which propose the guest's sites, 3 runs (112 to 128 atoms): 57 to 102 s each on 16 vCPUs (AMD EPYC).", "r²SCAN relaxation, 11 runs (112 to 128 atoms): 88 to 2,413 s each on 8 vCPUs (AMD EPYC, AMD EPYC 9755, Intel Xeon).", "r²SCAN single point, with a search for lower electronic states, in the DFT code, 3 runs (112 to 128 atoms): 162 to 1,492 s each on 16 vCPUs (AMD EPYC, Intel Xeon).", "r²SCAN single point, with a search for lower electronic states, in the DFT code, 2 runs (112 to 128 atoms): 36 to 79 s each on one H200.", "PBEsol stresses of the perfect crystal, for its lattice, in the DFT code (2 atoms): 5 s on 16 vCPUs (AMD EPYC).", "PBEsol single point, with a search for lower electronic states, in the DFT code (128 atoms): 18 s on one H100.", "PBEsol single point, with a search for lower electronic states, in the DFT code, 2 runs (112 to 128 atoms): 17 to 33 s each on one H200.", "RPBE stresses of the perfect crystal, for its lattice, in the DFT code (2 atoms): 5 s on 16 vCPUs (AMD EPYC).", "RPBE single point, with a search for lower electronic states, in the DFT code, 2 runs (112 to 128 atoms): 18 to 56 s each on one H200.", "RPBE single point, with a search for lower electronic states, in the DFT code (128 atoms): 21 s on one H100.", "r²SCAN single point, with a search for lower electronic states, in the DFT code, 3 runs (112 atoms): 793 to 2,602 s each on 8 vCPUs (AMD EPYC, Intel Xeon).", "PBEsol single point, with a search for lower electronic states, in the DFT code, 2 runs (112 atoms): 312 to 487 s each on 8 vCPUs (AMD EPYC, Intel Xeon).", "RPBE single point, with a search for lower electronic states, in the DFT code, 2 runs (112 atoms): 357 to 386 s each on 8 vCPUs (AMD EPYC).", "PBEsol single point, with a search for lower electronic states, in the DFT code, 2 runs (112 atoms): 862 to 1,027 s each on 16 vCPUs (Intel Xeon).", "RPBE single point, with a search for lower electronic states, in the DFT code, 2 runs (112 atoms): 772 to 1,148 s each on 16 vCPUs (Intel Xeon)."]}